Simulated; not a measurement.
{"formula": "La2Al2I", "space_group": "P6_3/mmc", "property": "optical response and colour of a metal", "method": {"name": "r²SCAN+rVV10", "program": "dft", "known_error": "In our tests on 21 metals, its reflectance near 633 nm missed the measured one by 4 percentage points in the median, but by 19 to 28 in copper, TiN and AuAl₂, and in an earlier test by 38 in VN."}, "notes": ["The spectrum is that of independent particles, without local fields or spin–orbit coupling. The free electrons' damping isn't calculated, but taken as 0.1 eV. The transitions between bands are smeared by 0.1 eV, and their lifetimes, which would smooth peaks and dips, are left out.", "A reflectance is a flat surface's at normal incidence, and the colour is that of its mirror reflection in daylight. They and ε are means over polarisations. The film is free-standing and has that mean ε, and the sunlight is AM1.5G. The sphere is far smaller than the wavelength, and a value for a range is a mean over photon energy.", "r²SCAN+rVV10 misplaces the f levels of La, so the transitions from or to them are unreliable.", "The lowest plasmon is taken as the first energy at which ε₁ rises through zero with an ε₂ under 2, or under 5 if that zero is sharp. The strongest peak of energy loss can lie far higher. Over 8 eV ε₁ often grazes zero, so the plasmon can be many eV wide, and another zero could have counted. Its energy hasn't been tested against measurement."], "structure": {"cell": {"a": 4.382, "c": 17.659}, "sites": [["La", "4e", 0, 0, 0.1192], ["Al", "4f", "1/3", "2/3", 0.5064], ["I", "2c", "1/3", "2/3", 0.25]], "relaxed_in": "r²SCAN+rVV10", "starting_structure": "a measured one from the Crystallography Open Database"}, "values": {"unscreened_plasma_energy_of_free_electrons_eV": 2.91, "least_unscreened_plasma_energy_over_polarisations_eV": 1.23, "polarisation_of_plasmon_and_onset": "across c", "lowest_plasmon_eV": 13.55, "interband_onset_eV": null, "reflectance_percent": {"450 nm": 39, "550 nm": 44, "633 nm": 47, "650 nm": 48}, "permittivity_at_633_nm": {"ε1": -0.13, "ε2": 14}, "interband_ε2": {"0.5 eV": 14, "0.75 eV": 15, "1 eV": 14, "1.25 eV": 21, "1.5 eV": 23, "2 eV": 13, "3 eV": 8.2, "5 eV": 7.6}, "plasmonic_quality_−ε1/ε2_at_633_nm": 0.01, "colour_CIELAB": {"L*": 72, "a*": 2, "b*": 4, "C*": 5}, "sunlight_absorbed_by_an_opaque_piece_percent": 53, "daylight_through_a_10_nm_film_percent": 38, "width_of_hyperbolic_range_eV": 0.13, "absorption_of_a_small_sphere_in_water_um2_per_um3": {"400 to 700 nm": 22, "700 to 1350 nm": 6.1}, "mean_interband_ε2_from_800_to_2500_nm": 18}, "ground_state": {"method": "r²SCAN+rVV10", "program": "dft", "energy_above_hull_meV_per_atom": 0, "magnetic_order": "none"}, "notes_on_the_results": {"notes": ["The free electrons' plasma energy is 2.91 eV (3.5 across c and 1.2 along c). The plasmon is given for light polarised across c, where the crystal conducts best. That polarisation's ε₁ first rises through zero at 0.93 eV, but with an ε₂ of 15 that is too damped to count as a plasmon. The lowest zero that is sharp, or has little loss, is the plasmon at 13.55 eV.", "Up to 8 eV, the mean ε₂ of the transitions between bands has local peaks of 28 at 1.4 eV and 8.1 at 4.8 eV. For light polarised across c, the ε₂ of the transitions between bands is already over 1 at 0.3 eV, the lowest energy that is looked at, so no onset is given. A clear window, in which it stays under 1 just above the plasmon, is looked for only where the plasmon lies under 5 eV.", "At 633 nm, by axis, ε is −1.3 + 15i across c and 2.3 + 11i along c. Depending on the polarisation, it reflects 51% across c and 40% along c, a contrast of 11 points.", "Between 0.5 and 5 eV, a small sphere of it in water absorbs with its most prominent peak at 3.47 eV, where its cross-section for each volume is 44 μm² per μm³ and ε is −0.17 + 5.5i for the polarisation that absorbs most. By 5 eV that cross-section has risen further, to 54. The sphere's plasmon needs ε₁ near −3.5 and a small ε₂.", "From 0.3 eV, the lowest energy that is looked at, to 0.43 eV the crystal is hyperbolic: ε₁ is negative for one polarisation and positive for another, and in both larger in size than ε₂. The loss matters least at 0.32 eV, where ε is −73 + 37i across c and 14 + 6.4i along c. Its upper end is set by the negative ε₁, and just beyond it ε is −25 + 27i across c."]}, "run_times": {"this_property": ["r²SCAN+rVV10 single point with independent-particle optics (10 atoms, 300 k-points, 128 empty bands): 58 min on 4 vCPUs (AMD EPYC)."]}}